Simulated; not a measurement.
{"formula": "PtIrO4", "space_group": "Cmmm", "property": "magnetic moments under pressure", "method": {"name": "r²SCAN, from cells of slightly less and more volume with the shape and atoms relaxed, at 0 K", "program": "The DFT code (and the DFT code for the ground state's spin–orbit coupling)", "known_error": "In our tests of r²SCAN on three strongly magnetic metals, the net moment's fall with pressure was within 12% of the measured one in two of them, but three times too small in YFe₂, and in 29 crystals whose d ln m/d ln V was 1 or more, another meta-GGA found no magnetic order in half, and typically differed by a factor of two in the rest."}, "notes": ["The values leave out spin–orbit coupling.", "The remaining notes are on the crystal's structure and ground state.", "Without a U, r²SCAN can turn an insulating oxide or halide with moments into a metal.", "The magnetic orders were compared without spin–orbit coupling, which is strong on Ir, and can change which is lowest.", "r²SCAN can give a metal moments that are too large, or that the real one lacks, and can choose the wrong order."], "caution": "Some of these results are doubtful; see the notes after them.", "structure": {"cell": {"a": 6.379, "b": 6.394, "c": 3.179}, "sites": [["Pt", "2a", 0, 0, 0], ["Ir", "2c", 0.5, 0, 0.5], ["O", "4h", 0.1942, 0, 0.5], ["O", "4i", 0, 0.3106, 0]], "relaxed_in": "r²SCAN", "starting_structure": "a calculated one, made by putting other elements into a structure from the Materials Project or the Crystallography Open Database and relaxing it with the learned potential PET-OMat"}, "values": {"log_moment_slope_with_log_volume": null, "hydrostatic_bulk_modulus_GPa": 265}, "ground_state": {"method": "r²SCAN", "program": "The DFT code, and the DFT code for spin–orbit coupling, in r²SCAN's locally collinear form", "energy_above_hull_meV_per_atom": 29, "magnetic_order": "antiferromagnetic", "kind_of_order_is_decided_in_this_method": false}, "notes_on_the_results": {"notes": ["With 2% less and more volume (steps of 0.02 in ln V), and the shape and atoms relaxed, in the same magnetic order, the pressure changes by +5.56 and −5.05 GPa, which is a bulk modulus of 265 GPa. Each 1% of volume changes a by 0.39%, b by 0.40% and c by 0.21%.", "Its elastic constants didn't settle whether the structure is mechanically stable, and these results are for it with its symmetry kept.", "The remaining notes are on the crystal's structure and ground state.", "The magnetic order is undecided, since the lowest states are too close to rank with confidence.", "The run with the coupling was started afresh, and also from larger moments. The starts ended within 0.1 meV per atom of each other, and the first is given.", "With spin–orbit coupling, Ir's spin density can point many ways within each atom, and r²SCAN has no unique form for that. The run with it takes the locally collinear form, which follows the spin's direction at each point. The gap and Ir's spin can depend strongly on that choice, and on the code. The projected form, which is the DFT code's default and takes only the spin along one axis, tends to give narrower gaps, and the multicollinear form wider ones. None is known to be the most accurate."]}, "run_times": {"this_property": ["r²SCAN relaxation in a fixed cell, 8 runs (12 atoms, 640 k-points, spin-polarised): from 11 s (4 steps) to 49 s (3 steps) on 16 vCPUs, summing to 3.0 min."]}}